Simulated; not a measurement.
{"formula": "Y3NiIr2In3", "space_group": "P-62m", "property": "electric field gradients and quadrupole couplings", "method": {"name": "r²SCAN", "program": "our DFT code", "known_error": "These runs use's own PAW data, which differ from the ground state's."}, "notes": ["The gradients are for atoms at rest. Vzz is the tensor's principal value of largest size. A coupling is the size of eQVzz/h, for the isotope's tabulated quadrupole moment Q (Stone, IAEA, INDC(NDS)-0833, 2021).", "Spin–orbit coupling is left out, which can move the gradients at and beside Ir and In. In our tests it moved some heavy elements' by next to nothing, and Bi's in Bi₂Se₃ by over half."], "caution": "Some of these results are doubtful; see the notes after them.", "structure": {"cell": {"a": 7.486, "c": 3.829}, "sites": [["Y", "3f", 0.4121, 0, 0], ["Ni", "1a", 0, 0, 0], ["Ir", "2d", "1/3", "2/3", 0.5], ["In", "3g", 0.7529, 0, 0.5]], "relaxed_in": "r²SCAN", "starting_structure": "a calculated one from the Open Quantum Materials Database"}, "values": {"sites": {"Y": {"Vzz_1e21_V_per_m2": 4.76, "asymmetry": 0.89}, "Ni": {"Vzz_1e21_V_per_m2": 2.52, "asymmetry": 0.0, "isotope": "61Ni", "quadrupole_coupling_size_MHz": 9.88, "highest_NQR_line_MHz": 4.94}, "Ir": {"Vzz_1e21_V_per_m2": 29.1, "asymmetry": 0.0, "Vzz_axis": "along c", "isotope": "191Ir", "quadrupole_coupling_size_MHz": 575, "highest_NQR_line_MHz": 287}, "In": {"Vzz_1e21_V_per_m2": -1.82, "asymmetry": 0.5, "isotope": "115In", "quadrupole_coupling_size_MHz": 34.0, "highest_NQR_line_MHz": 5.55}}}, "ground_state": {"method": "r²SCAN", "program": "our DFT code", "energy_above_hull_meV_per_atom": 0, "magnetic_order": "none"}, "notes_on_the_results": {"notes": ["By Löwdin's projections in our DFT code, Ir's d orbitals hold 8.22 electrons, and dxy + dx²−y² − (dxz + dyz)/2 − dz² is −0.04, with z along the axis of Vzz. These counts move charge from anions to cations, so they compare only between sites with like neighbours, and to about 0.03 electron. A positive imbalance makes Vzz more positive, but uneven p orbitals, which aren't counted, often outweigh it.", "The gradient at Ir is less sure than the known error says.", "The gradient at Ni is less sure than the known error says. In our repeats of gradients over 0.3 × 10²¹ V/m² that passed our other checks, our DFT code's and VASP's sizes differed by over a quarter at 17 of 48 sites of Ni, against 4% of the sites of most other elements.", "At Y, Ni and In, a coarser mesh of k-points may change the gradient by up to a quarter, or by 0.04 × 10²¹ V/m² where it is small.", "Where the asymmetry is near 1, Vzz's sign and axis say little."]}, "run_times": {"this_property": ["Our DFT code, r²SCAN single point with electric field gradients (9 atoms, 2,541 k-points): 70 s on 4 vCPUs (Intel Xeon).", "Our DFT code, r²SCAN single point with electric field gradients on a coarser k-mesh as a check (9 atoms, 1,377 k-points): 2.1 min on 4 vCPUs (Intel Xeon).", "Our DFT code, r²SCAN single point (9 atoms, 637 k-points): 33 s on 4 vCPUs (AMD EPYC).", "Together these used 15 vCPU-minutes."]}}